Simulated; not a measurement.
{"formula": "RbMgGaF6", "space_group": "Imma", "property": "band gap", "method": {"name": "HSE06, without phonons or spin–orbit coupling, but for the values that name the coupling", "program": "dft"}, "notes": ["HSE06's band edges were sought on its k-mesh, at points where the ground state's bands lie at or near their edges, and where its own levels pointed to a narrower gap. So a place that symmetry doesn't fix is usually taken from those bands, and is only rough.", "Coordinates of k are in the reciprocal axes of the conventional cell."], "values": {"band_gap_eV": 7.97, "gap_type": "indirect", "valence_top_at": "near k = (0.58, 0, 0)", "conduction_bottom_at": "Γ", "least_direct_gap_eV": 8.1, "least_direct_gap_at": "Γ", "band_gap_with_spin_orbit_eV": 7.97}, "structure": {"cell": {"a": 7.149, "b": 7.233, "c": 10.163}, "sites": [["Rb", "4e", 0, 0.25, 0.6093], ["Mg", "4c", 0.25, 0.25, 0.25], ["Ga", "4a", 0, 0, 0], ["F", "4e", 0, 0.25, 0.3236], ["F", "4e", 0, 0.25, 0.9352], ["F", "16j", 0.1882, 0.0508, 0.1222]], "relaxed_in": "r²SCAN", "starting_structure": "a calculated one from the Alexandria database"}, "ground_state": {"method": "r²SCAN", "program": "dft", "energy_above_hull_meV_per_atom": 0, "band_gap_eV": 6.58, "magnetic_order": "none"}, "notes_on_the_results": {"notes": ["Spin–orbit coupling doesn't change the gap in r²SCAN on this structure, and so is taken not to change HSE06's."], "on_the_method": {"known_error": "In our tests on 19 halides to which it gave over 6 eV, HSE06 was 2 eV narrower than the measured gap on average."}}, "run_times": {"this_property": ["HSE06 single point with band energies (18 atoms, 3×3×3 k-mesh, bands at 6 k-points): 19 s on 16 vCPUs (Intel Xeon).", "r²SCAN+SOC single point with band energies (18 atoms, 48 k-points, with a search for the band edges over many further k-points): 15 s on 16 vCPUs (Intel Xeon).", "Together these used 9.1 vCPU-minutes.", "Of these, the runs added for a study of the band edges with spin–orbit coupling (methods run: r²SCAN+SOC) used 4.0 vCPU-minutes.", "A calculation may also rest on runs that weren't added for it."]}}